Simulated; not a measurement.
{"formula": "Mn2N", "space_group": "Pbcn", "property": "relaxed structure and formation energy", "method": {"name": "r²SCAN", "program": "dft", "known_error": "On magnetic metals in our tests, it missed measured formation enthalpies by 0.08 eV per atom and volumes by 2% on average. Its competing phases and elements may have used any of our builds. Put on one zero, their energies agreed within 0.13 meV per atom in nine of ten, but about one magnetic run in fifty ended in another state."}, "notes": ["A learned potential took the relaxation's first steps, and DFT finished it. No distortion of lower symmetry was looked for, except any that an order of spins or orbitals brings, so the crystal may be unstable against one.", "The hull is built from a list of measured and predicted phases of these elements, in the same method. Most of those were relaxed by a learned potential and then loosely by DFT, which in a few left the potential's cell as it was.", "In our tests the cohesive energies of 22 transition metals missed by 0.4 eV per atom on average, and a compound carries its elements' errors in proportion.", "The states at the Fermi level are averaged over about 0.1 eV.", "The formation energy is relative to antiferromagnetic δ-Mn (lower in r²SCAN than its usual form) and N₂ molecules.", "r²SCAN can give a metal moments that are too large, or that the real one lacks, and can choose the wrong order.", "r²SCAN's large moments on Mn made several metals' volumes over 5% too large in our tests."], "caution": "Some of these results are doubtful; see the notes after them.", "values": {"formation_energy_eV_per_atom": -0.456, "energy_above_hull_meV_per_atom": 38, "cohesive_energy_eV_per_atom": 4.2, "band_gap_eV": 0.0, "states_at_fermi_level_per_eV_per_atom": 0.35, "unenhanced_sommerfeld_coefficient_mJ_per_K2_per_mol_of_atoms": 0.82, "density_g_per_cm3": 6.18, "volume_Å3_per_atom": 11.09, "magnetic_order": "antiferromagnetic", "kind_of_order_is_decided_in_this_method": true, "net_moment_μB_per_formula_unit": 0.0, "dimensions_of_bonding": 3, "is_polar": false, "nearest_neighbours_Å": {"Mn–N": 1.99}, "neighbours": {"Mn": "3 N (1 at 1.99 and 2 at 2.05 Å) and 12 Mn at 2.81 to 2.89 Å", "N": "6 Mn (2 at 1.99 and 4 at 2.05 Å) [NMn₆ octahedron]"}, "lowest_mixture_of_other_formulas": [{"formula": "Mn3N2", "space_group": "I4/mmm", "share_of_atoms": 0.667, "formation_energy_eV_per_atom": -0.585, "structure_is_from": "the Materials Project"}, {"formula": "Mn4N", "space_group": "Pm-3m", "share_of_atoms": 0.333, "formation_energy_eV_per_atom": -0.31, "structure_is_from": "the Materials Project"}], "energy_above_that_mixture_meV_per_atom": 38}, "measured": ["The measured magnetic order is antiferromagnetic (quoted by Chen et al., ACS Nano, 2025).", "A real order can be non-collinear, or repeat over a longer distance than any of the few arrangements that are calculated.", "Measured on Mn2N (phase not stated): density 6.572 g/cm³ (X-ray density).", "Measured on Mn2N (phase not stated): density 6.51 g/cm³ (X-ray)."], "structure": {"cell": {"a": 4.641, "b": 5.756, "c": 4.984}, "sites": [["Mn", "8d", 0.2473, 0.1255, 0.0874], ["N", "4c", 0, 0.3705, 0.25]], "relaxed_in": "r²SCAN", "before_relaxation": {"source": "a calculated one from the Materials Project", "space_group": "Pbcn", "cell": {"a": 4.391, "b": 5.623, "c": 4.872}, "sites": [["Mn", "8d", 0.2455, 0.1235, 0.0824], ["N", "4c", 0, 0.3722, 0.25]]}}, "notes_on_the_results": {"notes": ["Through its 3 N, Mn shares an edge with 1 Mn, and corners with 13 Mn (Mn–N–Mn 88 to 179°).", "Another structure of this formula, one built by analogy in space group P4_2/mnm, lies 33 meV per atom below the crystal. That structure has a formation energy of −0.489 eV per atom and 11.4 Å³ per atom, and is listed with 6 atoms in its primitive cell. On its own mesh of k-points, that structure's gap is zero in r²SCAN (a full calculation may find another magnetic order, and a gap that differs by about 1 eV).", "A non-collinear magnetic order, of which none was calculated, is likely to be lower.", "In its magnetic order, a distortion strains the crystal by up to 0.2% and shifts atoms by up to 0.04 Å, which is averaged out in the structure that is given. Before that averaging, half of Mn has 3 N (1 at 2.01, 1 at 2.02 and 1 at 2.06 Å) and half has 3 N (1 at 1.96, 1 at 2.04 and 1 at 2.08 Å)."]}, "run_times": {"relaxation_and_ground_state": ["r²SCAN single point, 44 runs: from 7 s (12 atoms, 360 k-points, light settings) to 2.7 min (24 atoms, 336 k-points, spin-polarised) on 4 vCPUs, summing to 39 min.", "r²SCAN single point, 12 runs (spin-polarised): from 4 s to 27 s (both of those: 12 atoms, 360 k-points, light settings) on 16 vCPUs, summing to 2.2 min.", "r²SCAN single point, 2 runs (spin-polarised, light settings): 3 s (12 atoms, 360 k-points) and 3 s (24 atoms, 192 k-points) on one H100 GPU.", "r²SCAN relaxation, 3 runs (12 atoms, spin-polarised): from 4 s (336 k-points, 6 steps) to 6 s (336 k-points, 9 steps) on one H100 GPU, summing to 13 s.", "r²SCAN relaxation, 3 runs (spin-polarised): from 13 s (12 atoms, 300 k-points, 4 steps) to 40 s (12 atoms, 336 k-points, 7 steps) on 16 vCPUs (AMD EPYC), summing to 76 s.", "r²SCAN relaxation, 2 runs (12 atoms, spin-polarised): 65 s (300 k-points, 2 steps) and 1.7 min (336 k-points, 8 steps) on 4 vCPUs (Intel Xeon).", "r²SCAN single point with band energies (24 atoms, 336 k-points, bands at 255 k-points, spin-polarised): 67 s on 16 vCPUs (AMD EPYC).", "Together these used 4.0 vCPU-hours and 20 s of an H100."]}}